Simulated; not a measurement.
{"formula": "BaAg2SiTe3Se", "space_group": "Cm", "property": "effective masses", "method": {"name": "r²SCAN+rVV10 without spin–orbit coupling or phonons, as the bare bands' conductivity masses, averaged over each edge's carriers at 300 K", "program": "The DFT code and BoltzTraP2 26.3.1"}, "notes": ["A carrier's mass is the harmonic mean over directions.", "The distance to the next band is the least at one k-point, among the states within 0.1 eV of the edge.", "Coordinates of k are in the reciprocal axes of the conventional cell.", "The remaining notes are on the crystal's structure and ground state.", "r²SCAN+rVV10 puts Cu's and Ag's filled d levels too high, so such a compound's gap is typically 0.6 to 1.1 eV too narrow, and can close."], "caution": "Some of these results are doubtful; see the notes after them.", "structure": {"cell": {"a": 8.71, "b": 10.627, "c": 6.682, "beta": 129}, "sites": [["Ag", "4b", 0, 0.2455, 0], ["Ba", "2a", 0.4704, 0, 0.4631], ["Si", "2a", 0.9923, 0, 0.5172], ["Te", "2a", 0.6442, 0, 0.1039], ["Te", "4b", 0.1497, 0.1951, 0.5064], ["Se", "2a", 0.0096, 0, 0.8706]], "relaxed_in": "r²SCAN+rVV10", "starting_structure": "a calculated one from the Open Quantum Materials Database"}, "values": {"electron_mass_mₑ": 0.42, "electron_masses_by_direction_mₑ": {"along a": 0.37, "along b": 0.42, "normal to the ab plane": 0.5}, "electron_density_of_states_mass_mₑ": 0.42, "effective_density_of_conduction_states_at_300_K_per_cm3": 6.9e+18, "conduction_bottom_at": "zone-boundary point k = (1, 0, −0.5)", "distance_to_the_next_conduction_band_eV": 1.48, "hole_mass_mₑ": 0.37, "hole_masses_by_direction_mₑ": {"along b": 0.29, "at 18° from the normal to the ab plane": 0.35, "at 18° from a": 0.57}, "hole_density_of_states_mass_mₑ": 0.37, "effective_density_of_valence_states_at_300_K_per_cm3": 5.7e+18, "valence_top_at": "zone-boundary point k = (1, 0, −0.5)", "distance_to_the_next_valence_band_eV": 1.24}, "ground_state": {"method": "r²SCAN+rVV10", "program": "dft", "energy_above_hull_meV_per_atom": 38, "magnetic_order": "none"}, "notes_on_the_results": {"notes": ["The gap of these bands, 0.54 eV, is well under HSE06's with spin–orbit coupling, 0.96, so a light band's mass is probably too light."], "on_the_method": {"known_error": "These bands' gap is far from HSE06's, which our tests don't cover, and a light band's mass can then be off by a factor of two or more."}}, "run_times": {"this_property": ["r²SCAN+rVV10 single point with band energies, 6 runs (8 atoms, 90 k-points): from 12 s (bands at 68 k-points) to 25 s (bands at 256 k-points) on 16 vCPUs (AMD EPYC), summing to 1.9 min.", "BoltzTraP2, band interpolation and Boltzmann transport (8 atoms, 2 bands, 677 irreducible k-points): 24 s on 4 vCPUs (AMD EPYC).", "Together these used 33 vCPU-minutes."]}}